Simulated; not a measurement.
{"formula": "CaCuSi", "space_group": "P6_3/mmc", "property": "electric field gradients and quadrupole couplings", "method": {"name": "r²SCAN", "program": "dft", "known_error": "In our tests on 74 crystals, none a known magnet or with a U, 83 quadrupole couplings lay typically 10% from the measured ones, but small ones can be far off, and in four salts with nearly degenerate d orbitals Fe's Mössbauer splittings were mostly 1.6 to 3 times too large."}, "notes": ["The gradients are for atoms at rest. Vzz is the tensor's principal value of largest size. A coupling is the size of eQVzz/h, for the isotope's tabulated quadrupole moment Q (Stone, IAEA, INDC(NDS)-0833, 2021).", "The gradients are those of the magnetic state, whose order, uneven filling of the orbitals or slight distortion can give a site a gradient or an asymmetry that the structure's symmetry forbids. Where it makes a site's atoms differ, the largest is given. An NQR line leaves out the hyperfine field of that order, which would split it."], "caution": "Some of these results are doubtful; see the notes after them.", "structure": {"cell": {"a": 4.018, "c": 8.618}, "sites": [["Ca", "2a", 0, 0, 0], ["Cu", "2c", "1/3", "2/3", 0.25], ["Si", "2d", "1/3", "2/3", 0.75]], "relaxed_in": "r²SCAN", "starting_structure": "a calculated one from the Alexandria database"}, "values": {"sites": {"Ca": {"Vzz_1e21_V_per_m2": -1.12, "asymmetry": 0.0, "isotope": "43Ca", "quadrupole_coupling_size_MHz": 1.11, "highest_NQR_line_MHz": 0.237}, "Cu": {"Vzz_1e21_V_per_m2": 3.14, "asymmetry": 0.0, "Vzz_axis": "along c", "isotope": "63Cu", "quadrupole_coupling_size_MHz": 16.7, "highest_NQR_line_MHz": 8.36}, "Si": {"Vzz_1e21_V_per_m2": null}}}, "ground_state": {"method": "r²SCAN", "program": "dft", "energy_above_hull_meV_per_atom": 12, "magnetic_order": "ferromagnetic", "kind_of_order_is_decided_in_this_method": false}, "notes_on_the_results": {"notes": ["In 10²¹ V/m², Vzz comes out as −0.14 (asymmetry 0.00) at Si. That isn't given as a value, since it changes much with the k-points.", "At Cu, a coarser mesh of k-points changes the gradient by 7%.", "By Löwdin's projections, Cu's d orbitals hold 9.69 electrons, and dxy + dx²−y² − (dxz + dyz)/2 − dz² is −0.10, with z along the axis of Vzz. These counts move charge from anions to cations, so they compare only between sites with like neighbours, and to about 0.03 electron. A positive imbalance makes Vzz more positive, but uneven p orbitals, which aren't counted, often outweigh it.", "At Ca, a coarser mesh of k-points may change the gradient by up to a quarter, or by 0.04 × 10²¹ V/m² where it is small.", "The remaining notes are on the crystal's structure and ground state.", "Another structure of this formula, one built by analogy with a form of CaCuSn, in space group Imm2, lies 10 meV per atom below the crystal.", "DFT often gives a metal weak moments that the real one lacks, so this one's may not be real."]}, "run_times": {"this_property": ["r²SCAN single point with electric field gradients, 2 runs (6 atoms, spin-polarised): 14 s (2,048 k-points) and 28 s (4,000 k-points) on 16 vCPUs (AMD EPYC).", "r²SCAN single point (6 atoms, 864 k-points, spin-polarised): 60 s on 4 vCPUs (Intel Xeon).", "Together these used 15 vCPU-minutes."]}}